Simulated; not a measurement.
{"formula": "MgTi4SnC2", "space_group": "P-6m2", "property": "orbital make-up of the electronic states", "method": {"name": "r²SCAN, with Löwdin's projections of the states", "program": "our DFT code", "known_error": "In our tests on 61 crystals, our DFT code and VASP agreed within 0.05 eV on a centre and 1 point on a share nine times in ten, but another choice of orbitals often changes a share by 10 to 60% of itself, and typically moves a centre by 0.1 eV, or by 0.3 for an early metal's d and 0.7 for a metal's p."}, "notes": ["Our DFT code projects the states on free atoms' orbitals, made orthogonal by Löwdin's method, and our own script averages over energy, so counts and shares are approximate.", "A shell's centre is the mean energy of the middle 80% of its filled states, over all its element's atoms, and its marks are the means around their 10% and 90% points. Its count includes its share of the bonds, so a formally empty shell has one too.", "Energies are from the Fermi level, and states are counted down to −17 eV. A shell may have gaps between its marks, so its centre is a mean and needn't be a level. Weight in a distant band can pull a mark far out, and the centre too.", "Densities of states are of both spins, and are converged to about 5%, except beside narrow peaks and in dips. Those at the Fermi level are averaged over about 0.1 eV, so beside a steep edge they take in its tail.", "The rest of the states lies in shells that aren't named, such as most elements' outer s, or in no orbital, as between the atoms. Most metals' empty p shells aren't projected on, so their neighbours' counts and shares take in part of that weight.", "These states are calculated without spin–orbit coupling, which would split Sn 5p."], "structure": {"cell": {"a": 3.132, "c": 14.307}, "sites": [["Mg", "1a", 0, 0, 0], ["Ti", "2g", 0, 0, 0.3363], ["Ti", "2h", "1/3", "2/3", 0.1806], ["Sn", "1d", "1/3", "2/3", 0.5], ["C", "2i", "2/3", "1/3", 0.2577]], "relaxed_in": "r²SCAN", "starting_structure": "a calculated one from the Open Quantum Materials Database"}, "values": {"filled_shells": {"Ti 3d": {"electrons_per_atom": 2.9, "centre_eV": -2.24, "lower_mark_eV": -6.3, "upper_mark_eV": -0.3}, "Sn 5s": {"electrons_per_atom": 1.4, "centre_eV": -7.8, "lower_mark_eV": -10.9, "upper_mark_eV": -3.2}, "Sn 5p": {"electrons_per_atom": 2.9, "centre_eV": null, "lower_mark_eV": null, "upper_mark_eV": -1.6}, "C 2p": {"electrons_per_atom": 3.4, "centre_eV": -3.59, "lower_mark_eV": -4.9, "upper_mark_eV": -2.7}}, "states_at_the_fermi_level_per_eV_per_atom": 0.35, "mean_states_per_eV_per_atom_in_ranges_from_the_fermi_level": {"−1.5 to 0 eV": 0.57, "−0.3 to 0 eV": 0.54, "0 to 0.3 eV": 0.41, "0 to 1.5 eV": 0.66}, "shares_at_the_fermi_level_percent": {"Ti 3d": 78, "Sn 5p": 4, "C 2p": 2, "Sn 5s": 1, "the rest": 15}, "states_at_the_fermi_level_per_eV_per_atom_of_its_element": {"Ti 3d": 0.55, "Sn 5s": 0.015, "Sn 5p": 0.11, "C 2p": 0.035}}, "ground_state": {"method": "r²SCAN", "program": "our DFT code", "energy_above_hull_meV_per_atom": 35, "magnetic_order": "none"}, "notes_on_the_results": {"notes": ["Part of Sn 5p lies far down, among the s bands, which pull its lower mark down to −8.5 eV, and can pull its centre too, which comes out at −3.66 eV, so neither is given as a value.", "Within 1.5 eV of the Fermi level the density of states, per eV and atom and averaged over about 0.1 eV, is highest (0.91) at the upper end of that range. Within 1.5 eV of the Fermi level it is lowest (0.24) at the lower end of that range."]}, "run_times": {"this_property": ["Our DFT code, r²SCAN single point with density of states (8 atoms, 507 k-points, 2,880-point k-mesh for the density of states): 31 s on 4 vCPUs (AMD EPYC)."]}}